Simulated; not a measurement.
{"formula": "C9H18N2O3S", "space_group": "P-1", "property": "relaxed structure and formation energy", "method": {"name": "r²SCAN+rVV10", "program": "dft", "known_error": "On molecular and organic crystals with hydrogen in our tests, none with a Hubbard U, it put 14 formation energies 0.1 eV per atom below their measured enthalpies, and made volumes 5% too small, on average. Its competing phases and elements may have used any of our builds. Put on one zero, their energies agreed within 0.13 meV per atom in nine of ten, but about one magnetic run in fifty ended in another state."}, "notes": ["The hull is built from a list of measured and predicted phases of these elements, in the same method. Most of those were relaxed by a learned potential and then loosely by DFT, which in a few left the potential's cell as it was.", "The formation energy leaves out zero-point energy, which matters with so much hydrogen.", "The cohesive energy is relative to free atoms, and not to free molecules.", "An organic compound can lie far above the hull and still keep, since its bonds change only over high barriers.", "The groups are judged by their atoms' distances, and leave out bonds to metals.", "A label such as C1 counts that element's sites, in the structure's order.", "The formation energy is relative to graphite, H₂ molecules, O₂ molecules, N₂ molecules and orthorhombic S₈.", "Our list of phases has no other structure of this formula, so none was compared.", "In a crystal of molecules, the gap in r²SCAN+rVV10 was typically 35 to 45% narrower than by G₀W₀ in our tests."], "caution": "Some of these results are doubtful; see the notes after them.", "values": {"formation_energy_eV_per_atom": -0.312, "energy_above_hull_meV_per_atom": 144, "cohesive_energy_eV_per_atom": 4.33, "band_gap_eV": 4.59, "gap_is_direct": false, "least_direct_gap_eV": 4.61, "density_g_per_cm3": 1.39, "volume_Å3_per_atom": 8.48, "magnetic_order": "none", "covalent_groups_of_non_metals_per_formula_unit": {"C8H15N2": 1, "CH3O3S": 1}, "dimensions_of_bonding": 0, "is_polar": false, "nearest_neighbours_Å": {"C–H": 1.08, "C–N": 1.33, "O–S": 1.46}, "neighbours": {"C1 and C2": "2 H at 1.09 to 1.10 Å (106° apart) and 2 C at 1.52 Å (C–C–C 111 to 114°)", "C3": "1 H at 1.08 Å and 2 N at 1.33 Å (N–C–N 108°)", "C4": "2 H at 1.09 Å (109° apart), 1 N at 1.47 Å and 1 C at 1.52 Å (N–C–C 112°)", "C5": "3 H at 1.09 Å and 1 C at 1.52 Å", "C6": "3 H at 1.09 Å and 1 N at 1.45 Å", "C7": "3 H at 1.09 Å and 1 S at 1.78 Å", "C8 and C9": "1 H at 1.08 Å, 1 C at 1.36 Å and 1 N at 1.38 Å (C–C–N 107°)", "H1, H2, H3, H4, H5, H6, H7, H8, H9, H10, H11, H12, H13, H14, H15, H16, H17 and H18": "1 C at 1.08 to 1.10 Å", "O1, O2 and O3": "1 S at 1.46 to 1.47 Å", "N1 and N2": "3 C at 1.33 to 1.47 Å", "S": "3 O (1 at 1.46 and 2 at 1.47 Å) and 1 C at 1.78 Å"}, "lowest_mixture_of_other_formulas": [{"formula": "(NH4)2S", "space_group": "Fm-3m", "share_of_atoms": 0.333, "formation_energy_eV_per_atom": -0.377, "structure_is_from": "OQMD"}, {"formula": "H2O", "space_group": "R-3", "share_of_atoms": 0.273, "formation_energy_eV_per_atom": -1.067, "structure_is_from": "the Materials Project"}, {"formula": "C", "share_of_atoms": 0.242}, {"formula": "CH4", "space_group": "I-43m", "share_of_atoms": 0.151, "formation_energy_eV_per_atom": -0.258, "structure_is_from": "the Materials Project"}], "energy_above_that_mixture_meV_per_atom": 144}, "structure": {"cell": {"a": 8.131, "b": 8.265, "c": 9.445, "alpha": 104.06, "beta": 97.82, "gamma": 110.44}, "sites": [["C", "2i", 0.0176, 0.1366, 0.1969], ["C", "2i", 0.0776, 0.2214, 0.3676], ["C", "2i", 0.142, 0.6062, 0.8507], ["C", "2i", 0.1833, 0.9238, 0.8682], ["C", "2i", 0.2804, 0.2807, 0.424], ["C", "2i", 0.1836, 0.3219, 0.838], ["C", "2i", 0.2821, 0.7584, 0.4303], ["C", "2i", 0.4084, 0.7803, 0.8307], ["C", "2i", 0.4106, 0.6147, 0.8257], ["H", "2i", -0.0411, 0.6615, 0.5984], ["H", "2i", -0.0029, 0.8774, 0.5807], ["H", "2i", 0.05, 0.017, 0.1657], ["H", "2i", 0.0036, 0.5575, 0.8618], ["H", "2i", 0.0969, 0.2317, 0.1445], ["H", "2i", 0.0424, 0.2742, 0.8433], ["H", "2i", 0.1349, 0.696, 0.4059], ["H", "2i", 0.2189, 0.9911, 0.9894], ["H", "2i", 0.3248, 0.3356, 0.5463], ["H", "2i", 0.2657, 0.0156, 0.8156], ["H", "2i", 0.3189, 0.1656, 0.3894], ["H", "2i", 0.267, 0.3177, 0.9363], ["H", "2i", 0.2007, 0.2391, 0.7368], ["H", "2i", 0.3321, 0.8997, 0.501], ["H", "2i", 0.354, 0.3853, 0.3774], ["H", "2i", 0.3399, 0.6827, 0.4861], ["H", "2i", 0.4861, 0.4386, 0.1852], ["H", "2i", 0.5092, 0.902, 0.8223], ["O", "2i", 0.2598, 0.8467, 0.1846], ["O", "2i", 0.2761, 0.5542, 0.1721], ["O", "2i", 0.4563, 0.1643, 0.7052], ["N", "2i", 0.2396, 0.771, 0.8456], ["N", "2i", 0.2427, 0.5089, 0.8369], ["S", "2i", 0.3464, 0.7489, 0.2571]], "relaxed_in": "r²SCAN+rVV10", "before_relaxation": {"source": "a measured one from the Crystallography Open Database", "space_group": "P-1", "cell": {"a": 7.934, "b": 8.48, "c": 10.278, "alpha": 103.4, "beta": 99.57, "gamma": 111.62}, "sites": [["C", "2i", 0.0118, 0.1485, 0.2024], ["C", "2i", 0.0364, 0.1973, 0.358], ["C", "2i", 0.1762, 0.6132, 0.8753], ["C", "2i", 0.1896, 0.9136, 0.8832], ["C", "2i", 0.2382, 0.2532, 0.4393], ["C", "2i", 0.2412, 0.3453, 0.8599], ["C", "2i", 0.2721, 0.7505, 0.4121], ["C", "2i", 0.4141, 0.7808, 0.813], ["C", "2i", 0.4278, 0.6256, 0.8076], ["H", "2i", 0.0003, 0.7033, 0.612], ["H", "2i", 0.0485, 0.9069, 0.6209], ["H", "2i", 0.0531, 0.0521, 0.1737], ["H", "2i", 0.0653, 0.5726, 0.9052], ["H", "2i", 0.0947, 0.2541, 0.1818], ["H", "2i", 0.105, 0.2696, 0.8274], ["H", "2i", 0.1361, 0.6798, 0.3925], ["H", "2i", 0.1971, 0.9531, 0.9834], ["H", "2i", 0.2477, 0.2806, 0.5389], ["H", "2i", 0.2736, 0.0176, 0.8615], ["H", "2i", 0.2754, 0.1554, 0.4094], ["H", "2i", 0.2885, 0.3579, 0.9579], ["H", "2i", 0.3053, 0.2899, 0.8038], ["H", "2i", 0.3071, 0.8732, 0.4701], ["H", "2i", 0.3221, 0.3597, 0.422], ["H", "2i", 0.3408, 0.6967, 0.4615], ["H", "2i", 0.4766, 0.4063, 0.218], ["H", "2i", 0.4977, 0.8783, 0.7915], ["O", "2i", 0.2181, 0.8277, 0.185], ["O", "2i", 0.2806, 0.5675, 0.1767], ["O", "2i", 0.4685, 0.1344, 0.709], ["N", "2i", 0.2559, 0.7709, 0.8556], ["N", "2i", 0.2781, 0.5223, 0.846], ["S", "2i", 0.3306, 0.7534, 0.254]]}}, "measured": ["Measured at 173 K: a = 7.934 Å, b = 8.480 Å, c = 10.278 Å, α = 103.40°, β = 99.57° and γ = 111.62° (Santos et al., Journal of Physical Chemistry C, 2007; COD 1505051). The relaxed volume is 6.8% smaller. In the measured cell, the relaxed fractional coordinates put the farthest atom 0.87 Å from its measured place."], "notes_on_the_results": {"notes": ["DFT reaches this structure both by itself and after a learned potential has taken the relaxation's first steps. No distortion of lower symmetry was looked for, except any that an order of spins or orbitals brings, so the crystal may be unstable against one.", "The crystal's relaxation moved far from the starting structure.", "Its volume ends 7% smaller and its cell's c ends 8% shorter than in the measured structure from which it began. The calculation leaves out thermal and zero-point expansion.", "The strongest bonds, judged by their lengths, form separate C₈H₁₅N₂ and CH₃O₃S groups, and the shortest contact between those is H–O at 2.08 Å. Between atoms other than H it is O–N at 3.06 Å.", "No moments survive from a start with parallel spins.", "The band gap is indirect, from the zone-boundary point k = (0, 0.5, −0.5) to Γ. The least direct gap lies at Γ. Here k is in the reciprocal axes of the conventional cell."]}, "run_times": {"relaxation_and_ground_state": ["The learned potential PET-MAD, first guess at the structure, which DFT may not use (66 atoms): 33 s on 4 vCPUs (AMD EPYC).", "r²SCAN+rVV10 single point, 2 runs (66 atoms, 18 k-points, spin-polarised): 13 to 15 s each on 16 vCPUs (AMD EPYC).", "r²SCAN+rVV10 relaxation, 6 runs (66 atoms): from 7 s (12 k-points, 2 steps) to 52 s (18 k-points, 20 steps) on 16 vCPUs (AMD EPYC), summing to 2.7 min.", "r²SCAN+rVV10 single point with band energies, 2 runs (66 atoms, 3×3×3 k-mesh): 17 s (bands at 29 k-points) and 26 s (bands at 96 k-points) on 16 vCPUs (AMD EPYC).", "Together these used 65 vCPU-minutes."]}}